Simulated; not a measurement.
{"material": "amorphous DyLaO₃ on monolayer MoS₂", "family": "amorphous insulators on monolayer channels", "design": {"channel": "MoS2", "host": "Dy", "guest": "La", "share": 0.5, "nitrogen": 0}, "what": "one periodic stack of amorphous DyLaO₃ and monolayer MoS₂, with two interfaces", "formula": "Dy21La21Mo12H8O67S24", "method": "A stack is periodic, with one perfect trigonal prismatic sheet of 12 formula units between the two faces of a film of the insulator. The film was melted and quenched alone by the learned potential PET-MAD, with every mass set to 25 u, and four hydrogens on each face, which extra anions balance (two H₂O in an oxide). Restraints kept it within 21 Å, the anions apart, and each hydrogen on an anion near its face. That potential, with D3's dispersion, laid the sheet on the film and set the stack's height. Then r²SCAN+rVV10 relaxed its atoms for up to about eight steps at Γ, and r²SCAN at one other k-point lined up the sheet and the film's middle by the potentials at their atoms. The insulator's edges are medians over 6 cells of the glass alone, which PET-MAD quenched and r²SCAN relaxed. They are from PBE0 with 1/ε∞ of exact exchange, in one snapshot of PET-MAD's zero-point and 300 K vibrations. The sheet is cut from the 2H crystal, as r²SCAN+rVV10 relaxes that. Its edges are the free sheet's in HSE06, each moved as spin–orbit coupling moves r²SCAN's. The code is our DFT code, but for the crystal, the spin–orbit shifts and the glass's ε∞, which are VASP's.", "check_against_measurements": {"summary": "This method failed its check, against 20 barriers for holes by photoemission on MoS₂ and WS₂ of one or more layers. A change of insulator was 1.31 eV off (root mean square), where 0.5 was allowed and predicting no change gives 1.28. The values were 1.0 eV off, and the worst, one each of TiO₂ and ZnO, 2.5 eV. Three changes of channel on silica were 0.95 eV off, against 0.57. Six conduction edges by internal photoemission were from 0.4 eV too low to 1.4 eV too high. These figures are from before hydrogen was tethered to the anions in the melt. The channel's gap, which the barrier for electrons subtracts, is unchecked, as are the density, the permittivity and the bonds.", "properties": {}}, "known_limit": "Where our DFT code holds a lanthanide's 4f shell in the core, it uses pslibrary's PAW files with an added f projector. That projector was set by agreement with VASP, so a repeat in VASP isn't wholly independent.", "caveats": ["The barriers rest on the dipoles of the film's faces, which the potential and the assumed amount of hydrogen set, and the standard errors leave that out. The potential feels no long-range field, and nothing keeps a film unpolarised. So a stack's barriers are for the film's middle, between faces whose own can differ by 2 eV. An insulator that is grown on a sheet may meet it quite differently, and its screening of the sheet's gap isn't included.", "A stack has a gap if r²SCAN gives it over 0.3 eV at its one k-point. The others are averaged in, and the mean is unsound if they are the majority.", "The learned potential treated Dy as Y. DFT has Dy with its 4f shell in the core, so the edges leave out any 4f levels.", "By our own rule, a cell is partly crystallised if its cations' strongest Bragg peak is over half a perfect crystal's. Glassy ones have 0.15 to 0.4 of it, and some lie between.", "The hybrid's gaps of these glasses can miss those of real films by about 2 eV either way. Silica's is 9.9 eV against a measured 8.9 (Afanas'ev and Stesmans, 2000).", "The quick quench leaves defects in some films, such as molecules of water, or silicon with under four anions."], "this_stack": {"electron_barrier_ev": 3.782, "hole_barrier_ev": -0.594, "r2scan_gap_at_one_k_point_ev": 0.338}, "mean_of_all_stacks": {"electron_barrier_ev": 3.378, "hole_barrier_ev": -0.187, "percent_with_a_gap": 100.0}, "partly_crystallised": false, "strongest_bragg_peak_of_the_cations": 0.353, "closest_pair_across_without_hydrogen": {"atoms": "S–O", "angstrom": 3.03}, "hydrogens_on_no_anion": 0, "oxygens_with_two_or_more_hydrogens": 0, "quench_ps": 14.1, "structure_from_learned_potential": {"lattice_angstrom": [[11.0, 0.0, 0.0], [-5.5, 9.526, 0.0], [0.0, 0.0, 24.425]], "sites_fractional": [["Mo", 0.1808, 0.6779, 0.0598], ["S", 0.8479, 0.3452, 0.9948], ["S", 0.8471, 0.3457, 0.1221], ["Mo", 0.3492, 0.014, 0.0591], ["S", 0.016, 0.6803, 0.9955], ["S", 0.0134, 0.6794, 0.1225], ["Mo", 0.1817, 0.1797, 0.0584], ["S", 0.8486, 0.8457, 0.9948], ["S", 0.8483, 0.8458, 0.121], ["Mo", 0.3474, 0.5116, 0.0587], ["S", 0.0154, 0.1799, 0.9945], ["S", 0.0133, 0.1775, 0.1215], ["Mo", 0.5157, 0.8473, 0.0581], ["S", 0.1824, 0.5126, 0.996], ["S", 0.1808, 0.5114, 0.1233], ["Mo", 0.5143, 0.3445, 0.0582], ["S", 0.1832, 0.0142, 0.995], ["S", 0.1812, 0.0128, 0.1223], ["Mo", 0.6812, 0.6782, 0.0579], ["S", 0.3479, 0.3454, 0.9946], ["S", 0.3473, 0.3456, 0.1219], ["Mo", 0.8475, 0.0129, 0.0579], ["S", 0.5143, 0.6786, 0.9947], ["S", 0.5155, 0.6816, 0.1208], ["Mo", 0.6812, 0.1788, 0.0583], ["S", 0.3466, 0.846, 0.9962], ["S", 0.3492, 0.8465, 0.1228], ["Mo", 0.8482, 0.5117, 0.0581], ["S", 0.5142, 0.1782, 0.9945], ["S", 0.5164, 0.1794, 0.1221], ["Mo", 0.0161, 0.8466, 0.0584], ["S", 0.6812, 0.5115, 0.9943], ["S", 0.6827, 0.5124, 0.1213], ["Mo", 0.0142, 0.3455, 0.0588], ["S", 0.6812, 0.0127, 0.9945], ["S", 0.6821, 0.0129, 0.122], ["La", 0.7717, 0.8146, 0.3942], ["O", 0.9934, 0.6072, 0.5079], ["Dy", 0.6056, 0.6604, 0.6204], ["O", 0.282, 0.1752, 0.332], ["La", 0.4485, 0.0886, 0.4706], ["Dy", 0.2993, 0.0146, 0.6276], ["O", 0.5481, 0.7133, 0.4505], ["La", 0.2252, 0.9239, 0.7587], ["La", 0.8275, 0.3795, 0.5449], ["O", 0.6959, 0.1524, 0.7386], ["La", 0.834, 0.697, 0.5158], ["La", 0.4046, 0.7543, 0.3884], ["Dy", 0.5386, 0.3492, 0.5998], ["O", 0.6773, 0.3329, 0.8267], ["Dy", 0.0948, 0.504, 0.4603], ["Dy", 0.7675, 0.4454, 0.3842], ["O", 0.312, 0.2376, 0.6108], ["O", 0.5413, 0.5528, 0.2274], ["O", 0.1316, 0.6214, 0.382], ["O", 0.6333, 0.0242, 0.4926], ["La", 0.2269, 0.5082, 0.8213], ["Dy", 0.8681, 0.1327, 0.7879], ["O", 0.6793, 0.9525, 0.3628], ["Dy", 0.4986, 0.7983, 0.5282], ["Dy", 0.1683, 0.7411, 0.5602], ["O", 0.1633, 0.7947, 0.6718], ["O", 0.5816, 0.2753, 0.525], ["La", 0.4819, 0.1187, 0.3154], ["O", 0.5252, 0.4647, 0.6841], ["O", 0.2925, 0.7274, 0.4888], ["La", 0.5579, 0.7858, 0.2545], ["O", 0.9971, 0.3692, 0.7792], ["O", 0.7754, 0.1789, 0.6103], ["O", 0.9792, 0.015, 0.3385], ["O", 0.581, 0.8008, 0.6774], ["La", 0.325, 0.69, 0.6797], ["O", 0.0872, 0.888, 0.8632], ["O", 0.9221, 0.1133, 0.7024], ["O", 0.3474, 0.6922, 0.2961], ["Dy", 0.9598, 0.9742, 0.6533], ["O", 0.1976, 0.4102, 0.6745], ["Dy", 0.2097, 0.7919, 0.8832], ["O", 0.9577, 0.2653, 0.3555], ["Dy", 0.1018, 0.8087, 0.3748], ["Dy", 0.2958, 0.286, 0.6978], ["O", 0.613, 0.667, 0.3236], ["O", 0.0298, 0.5375, 0.6165], ["O", 0.4245, 0.6596, 0.7685], ["O", 0.2846, 0.4373, 0.355], ["O", 0.1514, 0.699, 0.799], ["Dy", 0.5143, 0.8988, 0.8071], ["O", 0.381, 0.2166, 0.2377], ["O", 0.2708, 0.9755, 0.5385], ["Dy", 0.8411, 0.0826, 0.5421], ["Dy", 0.1123, 0.0251, 0.5118], ["O", 0.4137, 0.8905, 0.6059], ["La", 0.8143, 0.67, 0.2699], ["O", 0.6098, 0.033, 0.264], ["La", 0.8384, 0.0929, 0.2862], ["O", 0.0887, 0.2727, 0.2494], ["Dy", 0.6027, 0.02, 0.6645], ["Dy", 0.6449, 0.6983, 0.7479], ["La", 0.9489, 0.3356, 0.6805], ["La", 0.4612, 0.4548, 0.4589], ["La", 0.261, 0.1664, 0.8553], ["O", 0.0242, 0.0897, 0.8293], ["O", 0.2444, 0.4314, 0.4744], ["O", 0.029, 0.1007, 0.5777], ["O", 0.719, 0.8895, 0.795], ["O", 0.795, 0.6744, 0.8055], ["O", 0.0061, 0.8601, 0.4495], ["O", 0.7568, 0.5436, 0.593], ["O", 0.3436, 0.9331, 0.3833], ["La", 0.9034, 0.5312, 0.8072], ["La", 0.1251, 0.0452, 0.2625], ["O", 0.0016, 0.3278, 0.5333], ["O", 0.8716, 0.6749, 0.3566], ["O", 0.2922, 0.3731, 0.8615], ["O", 0.0843, 0.8355, 0.2851], ["O", 0.3864, 0.7341, 0.8763], ["O", 0.6142, 0.1983, 0.3937], ["Dy", 0.5986, 0.2851, 0.739], ["O", 0.3693, 0.2066, 0.7692], ["O", 0.6006, 0.3808, 0.3227], ["O", 0.7031, 0.5506, 0.4451], ["O", 0.0145, 0.8271, 0.5832], ["O", 0.8099, 0.8811, 0.2473], ["La", 0.1311, 0.2064, 0.3942], ["O", 0.8077, 0.7559, 0.68], ["O", 0.1629, 0.0461, 0.6905], ["La", 0.8746, 0.8684, 0.8602], ["O", 0.4979, 0.4948, 0.5498], ["O", 0.9205, 0.0706, 0.4589], ["O", 0.5093, 0.1741, 0.659], ["O", 0.8236, 0.4643, 0.715], ["Dy", 0.4331, 0.4102, 0.3003], ["O", 0.7195, 0.8402, 0.5626], ["O", 0.7031, 0.0784, 0.8572], ["O", 0.3691, 0.9713, 0.8398], ["O", 0.8877, 0.4717, 0.2895], ["O", 0.386, 0.631, 0.5949], ["La", 0.1254, 0.4874, 0.3055], ["O", 0.0566, 0.5465, 0.8863], ["O", 0.2861, 0.1865, 0.4628], ["O", 0.8638, 0.3665, 0.4457], ["Dy", 0.7764, 0.1423, 0.4187], ["Dy", 0.926, 0.6463, 0.656], ["La", 0.2234, 0.3856, 0.5715], ["O", 0.4207, 0.9148, 0.7292], ["H", 0.1056, 0.2909, 0.2107], ["H", 0.8183, 0.3932, 0.2687], ["H", 0.5197, 0.509, 0.192], ["H", 0.4238, 0.2331, 0.2022], ["H", 0.4318, 0.7185, 0.907], ["H", 0.6717, 0.2466, 0.8397], ["H", 0.6916, 0.1068, 0.8931], ["H", 0.0194, 0.488, 0.9181]]}, "structure_after_r2scan": {"lattice_angstrom": [[11.0, 0.0, 0.0], [-5.5, 9.526, 0.0], [0.0, 0.0, 24.425]], "sites_fractional": [["Mo", 0.2328, 0.7064, 0.059], ["S", 0.8967, 0.3711, 0.9958], ["S", 0.9003, 0.3735, 0.1231], ["Mo", 0.3993, 0.0409, 0.0596], ["S", 0.0659, 0.707, 0.9953], ["S", 0.0659, 0.7074, 0.1229], ["Mo", 0.2322, 0.2062, 0.0571], ["S", 0.8988, 0.8733, 0.9943], ["S", 0.8993, 0.8731, 0.1228], ["Mo", 0.3988, 0.5402, 0.0572], ["S", 0.0643, 0.2059, 0.9936], ["S", 0.0663, 0.2054, 0.1211], ["Mo", 0.5661, 0.875, 0.0586], ["S", 0.2318, 0.5399, 0.994], ["S", 0.2334, 0.5394, 0.1225], ["Mo", 0.5658, 0.3733, 0.0583], ["S", 0.2339, 0.0396, 0.9942], ["S", 0.2302, 0.0399, 0.1223], ["Mo", 0.7332, 0.7074, 0.0586], ["S", 0.4001, 0.3733, 0.9931], ["S", 0.3967, 0.3724, 0.1202], ["Mo", 0.8979, 0.0388, 0.0586], ["S", 0.5672, 0.7088, 0.994], ["S", 0.5656, 0.7081, 0.1215], ["Mo", 0.7318, 0.2054, 0.0597], ["S", 0.3988, 0.8755, 0.9952], ["S", 0.3992, 0.8734, 0.1233], ["Mo", 0.8991, 0.5399, 0.0589], ["S", 0.5659, 0.2057, 0.995], ["S", 0.5658, 0.2074, 0.1235], ["Mo", 0.0655, 0.8736, 0.058], ["S", 0.7331, 0.5401, 0.9945], ["S", 0.7327, 0.5403, 0.1227], ["Mo", 0.0661, 0.3733, 0.0583], ["S", 0.7322, 0.0405, 0.995], ["S", 0.7327, 0.039, 0.1238], ["La", 0.7647, 0.8167, 0.3966], ["O", 0.9784, 0.6014, 0.5082], ["Dy", 0.5892, 0.6502, 0.6211], ["O", 0.2686, 0.1681, 0.33], ["La", 0.4303, 0.0773, 0.4708], ["Dy", 0.2915, 0.0076, 0.6261], ["O", 0.5389, 0.71, 0.4519], ["La", 0.2086, 0.9154, 0.7523], ["La", 0.8083, 0.3716, 0.5423], ["O", 0.6547, 0.1175, 0.7486], ["La", 0.8154, 0.6896, 0.5166], ["La", 0.3908, 0.7472, 0.3914], ["Dy", 0.5256, 0.3407, 0.6002], ["O", 0.6521, 0.3199, 0.8301], ["Dy", 0.0805, 0.4986, 0.4615], ["Dy", 0.7544, 0.439, 0.3846], ["O", 0.2992, 0.2275, 0.6093], ["O", 0.5305, 0.5486, 0.2267], ["O", 0.1175, 0.6161, 0.3831], ["O", 0.6189, 0.018, 0.4915], ["La", 0.2105, 0.4954, 0.8226], ["Dy", 0.8478, 0.1152, 0.7844], ["O", 0.6632, 0.9498, 0.3594], ["Dy", 0.4837, 0.7945, 0.531], ["Dy", 0.1489, 0.7312, 0.5619], ["O", 0.1502, 0.7874, 0.6663], ["O", 0.562, 0.2673, 0.5241], ["La", 0.4674, 0.1102, 0.3163], ["O", 0.507, 0.4552, 0.6839], ["O", 0.278, 0.7208, 0.4903], ["La", 0.5479, 0.7846, 0.2573], ["O", 0.9795, 0.353, 0.7797], ["O", 0.7562, 0.1768, 0.609], ["O", 0.9624, 0.0057, 0.3383], ["O", 0.5609, 0.786, 0.6798], ["La", 0.308, 0.6783, 0.6786], ["O", 0.0765, 0.8969, 0.8866], ["O", 0.8698, 0.086, 0.6964], ["O", 0.3369, 0.6874, 0.2966], ["Dy", 0.9369, 0.9589, 0.6504], ["O", 0.1784, 0.3958, 0.6753], ["Dy", 0.1928, 0.7871, 0.8803], ["O", 0.9449, 0.2608, 0.3557], ["Dy", 0.0879, 0.8025, 0.376], ["Dy", 0.2809, 0.2751, 0.6954], ["O", 0.6143, 0.6748, 0.3214], ["O", 0.0147, 0.5287, 0.6173], ["O", 0.4053, 0.6487, 0.771], ["O", 0.2747, 0.4309, 0.3544], ["O", 0.1192, 0.6975, 0.7999], ["Dy", 0.5023, 0.8949, 0.8035], ["O", 0.3694, 0.2119, 0.2344], ["O", 0.2527, 0.9641, 0.5391], ["Dy", 0.8258, 0.0788, 0.5423], ["Dy", 0.096, 0.0163, 0.5131], ["O", 0.4114, 0.8886, 0.605], ["La", 0.8005, 0.6636, 0.2727], ["O", 0.5986, 0.0325, 0.2591], ["La", 0.827, 0.0921, 0.2862], ["O", 0.078, 0.2694, 0.2495], ["Dy", 0.596, 0.0086, 0.6654], ["Dy", 0.6243, 0.6819, 0.748], ["La", 0.9362, 0.3273, 0.6766], ["La", 0.4501, 0.4478, 0.4592], ["La", 0.2382, 0.1475, 0.8526], ["O", 0.009, 0.063, 0.8184], ["O", 0.2307, 0.4257, 0.4728], ["O", 0.0124, 0.0942, 0.5779], ["O", 0.6994, 0.8734, 0.7942], ["O", 0.7826, 0.6637, 0.8072], ["O", 0.9922, 0.8554, 0.4494], ["O", 0.7416, 0.5351, 0.5941], ["O", 0.3291, 0.9275, 0.3837], ["La", 0.8809, 0.51, 0.8071], ["La", 0.1064, 0.0347, 0.2623], ["O", 0.9873, 0.321, 0.5332], ["O", 0.859, 0.6691, 0.3588], ["O", 0.2605, 0.3541, 0.8689], ["O", 0.0687, 0.827, 0.2857], ["O", 0.3701, 0.7331, 0.8772], ["O", 0.6002, 0.1935, 0.3934], ["Dy", 0.577, 0.2674, 0.74], ["O", 0.3519, 0.1973, 0.7674], ["O", 0.5864, 0.3778, 0.3224], ["O", 0.6901, 0.5381, 0.4461], ["O", 0.9927, 0.8172, 0.5836], ["O", 0.8152, 0.8887, 0.24], ["La", 0.1189, 0.2006, 0.3951], ["O", 0.7878, 0.742, 0.6805], ["O", 0.1419, 0.0363, 0.6872], ["La", 0.8552, 0.8566, 0.8589], ["O", 0.4866, 0.4894, 0.5503], ["O", 0.9023, 0.0623, 0.4586], ["O", 0.4964, 0.1648, 0.6604], ["O", 0.8037, 0.4474, 0.7155], ["Dy", 0.4141, 0.3969, 0.2982], ["O", 0.7065, 0.8398, 0.5668], ["O", 0.6989, 0.0474, 0.8624], ["O", 0.3496, 0.967, 0.8372], ["O", 0.8735, 0.4673, 0.2884], ["O", 0.37, 0.6221, 0.595], ["La", 0.1122, 0.4819, 0.3078], ["O", 0.0467, 0.5398, 0.8876], ["O", 0.2678, 0.1773, 0.4639], ["O", 0.8508, 0.3597, 0.4452], ["Dy", 0.7609, 0.1363, 0.4185], ["Dy", 0.9062, 0.6343, 0.6565], ["La", 0.2103, 0.377, 0.5696], ["O", 0.3983, 0.9008, 0.7267], ["H", 0.0975, 0.2866, 0.211], ["H", 0.7949, 0.386, 0.2721], ["H", 0.5043, 0.5002, 0.1922], ["H", 0.425, 0.2324, 0.2017], ["H", 0.4264, 0.7123, 0.9014], ["H", 0.6176, 0.2258, 0.8437], ["H", 0.6988, 0.1142, 0.8879], ["H", 0.0086, 0.4731, 0.9171]]}, "definitions": "The barrier for holes is the channel's valence edge less the insulator's, and that for electrons is the insulator's conduction edge less the channel's. By our own rule, the glass's valence edge passes over one filled level for every 20 anions, which in oxides usually puts it 0.2 to 0.7 eV under the highest, and with nitrogen can put it further. Its conduction edge passes over up to as many empty levels that are spread over fewer than ten atoms.", "run_times": ["r²SCAN and HSE06 on the channel in our DFT code, 2 runs (3 to 12 atoms): 8 to 30 s each on 16 vCPUs (AMD EPYC, Intel Xeon).", "melt, quench and vibrations of the glass with PET-MAD, 6 runs (95 atoms): 1,650 to 1,878 s each on 4 vCPUs (AMD EPYC).", "r²SCAN relaxation of the glass in our DFT code, 6 runs (95 atoms): 185 to 616 s each on 16 vCPUs (AMD EPYC, Intel Xeon).", "levels of the glass in our DFT code, once with HSE06 and twice with dielectric-dependent PBE0, 6 runs (95 atoms): 263 to 731 s each on 16 vCPUs (AMD EPYC, Intel Xeon).", "melt and quench of the film with PET-MAD, 16 runs (117 atoms): 627 to 2,096 s each on 4 vCPUs (AMD EPYC, Intel Xeon).", "relaxation of the sheet on the film with PET-MAD and D3, 16 runs (153 atoms): 317 to 634 s each on 4 vCPUs (AMD EPYC).", "r²SCAN+rVV10 relaxation of the stack in our DFT code, 16 runs (153 atoms): 85 to 170 s each on 16 vCPUs (AMD EPYC)."]}